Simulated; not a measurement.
{"formula": "AgIn4AlSe8", "space_group": "P-42m", "property": "piezoelectric response", "method": {"name": "r²SCAN+rVV10, from the Berry phases and stresses of strained cells, the Born charges and the vibrations at Γ, at 0 K, with the response to a field in r²SCAN", "program": "dft", "known_error": "In our tests of r²SCAN on three crystals like wurtzite, d₃₃ was 2 to 20% from the measured one, and a soft crystal's coefficients, or those whose electrons' and atoms' parts largely cancel, can be much further off."}, "notes": ["The coefficients are the independent ones of one domain, in Voigt's notation, with x along a and y in the plane of a and b. e is for a held strain, and d for a free crystal. Both change sign in the inverted crystal.", "The remaining notes are on the crystal's structure and ground state.", "r²SCAN+rVV10 puts Cu's and Ag's filled d levels too high, so such a compound's gap is typically 0.6 to 1.1 eV too narrow, and can close."], "structure": {"cell": {"a": 5.8, "c": 11.512}, "sites": [["Ag", "1a", 0, 0, 0], ["In", "4m", 0, 0.5, 0.2527], ["Al", "1b", 0.5, 0.5, 0.5], ["Se", "4n", 0.2423, 0.2423, 0.3992], ["Se", "4n", 0.2727, 0.2727, 0.8792]], "relaxed_in": "r²SCAN+rVV10", "starting_structure": "a calculated one, made by putting other elements into a structure from the Materials Project or the Crystallography Open Database and relaxing it with the learned potential PET-OMat"}, "values": {"largest_longitudinal_e_C_per_m2": 0.29, "largest_longitudinal_d_pC_per_N": 6.8, "largest_shear_d_pC_per_N": 11.9, "size_of_hydrostatic_d_pC_per_N": 0.0, "largest_longitudinal_g_mV_m_per_N": 70.4, "largest_thickness_coupling_k2_percent": 1.5, "largest_shear_thickness_coupling_k2_percent": 3.3, "largest_clamped_film_e31f_C_per_m2": 0.31, "largest_harvesting_figure_GPa": 1.1, "e_C_per_m2": {"e14": -0.22, "e36": -0.31}, "d_pC_per_N": {"d14": -11.9, "d36": -11.6}, "elastic_constants_GPa": {"C11": 50.9, "C12": 31.7, "C13": 25.7, "C33": 40.8, "C44": 18.7, "C66": 26.7}}, "ground_state": {"method": "r²SCAN+rVV10", "program": "dft", "energy_above_hull_meV_per_atom": 12, "magnetic_order": "none"}, "notes_on_the_results": {"notes": ["The longitudinal e is largest in size along (x, y, z) = (0.58, 0.58, 0.58), at −0.29 C/m². Of that, +0.60 comes from the electrons with the atoms held, and −0.89 from the atoms' shifts.", "A plate's most nearly longitudinal thickness vibration has a coupling k² of up to 1.5%, with the plate's normal along (x, y, z) = (0.54, 0.54, 0.65). Along it, the static permittivity with the cell held is 10.5, and the stiffness against stretching is 61 GPa. A shear thickness vibration's k² is up to 3.3%, with the normal along (x, y, z) = (0.66, 0.00, 0.75). Its motion is along (x, y, z) = (0.00, 1.00, 0.00), with an e of 0.26 C/m² in size and a stiffness at zero field of 22.2 GPa. The static permittivity along that normal is 10.3.", "In a film that its substrate holds in the plane, the transverse coefficient e₃₁,f, which is the charge on its faces for a stretch in the plane, is up to 0.31 C/m² in size, with the film's normal along c. With that normal, e₃₁,f is −0.31 C/m² for a stretch along (x, y, z) = (0.71, 0.71, 0.00), against +0.31 for one across that. Of the −0.31, +0.44 comes from the electrons with the atoms held, and −0.75 from the atoms' shifts, to which the vibration at 214 cm⁻¹ (57% In and 43% Se, by kinetic energy) gives −0.47. The harvesting figure e₃₁,f²/ε is up to 1.1 GPa, with the normal along c, where the film's relative permittivity is 9.6.", "In size, the largest longitudinal d is 6.8 pC/N, along (x, y, z) = (0.58, 0.58, 0.58). The largest voltage coefficient g of a plate with electrodes on its faces, which is d over the free crystal's permittivity, both along its normal, is 70.4 mV m/N, along (x, y, z) = (0.57, 0.57, 0.59). The largest shear coefficient of any cut is 11.9 pC/N in size, with the field along a, and the shear in the plane normal to the field. The crystal isn't polar, so an equal pressure on all sides gives no polarisation."]}, "run_times": {"this_property": ["r²SCAN+rVV10 finite-difference Γ-point phonons with their ground state (14 atoms, 64 k-points): 1.9 min on 16 vCPUs (AMD EPYC).", "r²SCAN DFPT permittivity and Born charges with their ground state (14 atoms, 64 k-points, 216-point k-mesh for the density and further k-points of its own for the field's response): 2.0 min on 16 vCPUs (AMD EPYC).", "r²SCAN+rVV10 single point with Berry-phase polarisation, 5 runs (14 atoms, 256 k-points): 23 to 39 s each on 16 vCPUs (AMD EPYC), summing to 2.5 min.", "Together these used 1.7 vCPU-hours."]}}